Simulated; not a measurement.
{"formula": "Ag2TeSeS2", "space_group": "Cc", "property": "Bader charges", "method": {"name": "r²SCAN, with Bader's analysis of the density", "program": "our DFT code", "known_error": "In our tests on over 100 crystals, our DFT code's and VASP's mean charges of an element differed by 0.01 e in the median, and by about 0.3 e at most, in perchlorates, where our DFT code's match a calculation with all the electrons."}, "notes": ["Sites are numbered by element in the order of the structure's list, and are given only where an element's atoms differ by 0.05 e or more.", "A Bader charge is not an oxidation state: in a salt it's usually smaller, and in an alloy it also counts how the atoms share the space.", "Our own script averages the atoms' charges, and gives any maximum of the density on a bond between two like atoms of a non-metal or metalloid to those atoms.", "The values leave out spin–orbit coupling.", "The remaining notes are on the crystal's structure and ground state.", "r²SCAN puts Cu's and Ag's filled d levels too high, so such a compound's gap is typically 0.6 to 1.1 eV too narrow, and can close."], "values": {"mean_charges_e": {"Ag": 0.42, "Te": 1.07, "Se": -0.54, "S": -0.68}, "charges_of_unlike_sites_e": {"Ag1": 0.44, "Ag2": 0.39}, "mean_basin_volumes_Å3": {"Ag": 21.8, "Te": 24.6, "Se": 27.8, "S": 25.4}}, "structure": {"cell": {"a": 6.891, "b": 11.704, "c": 7.999, "beta": 114.38}, "sites": [["Ag", "4a", 0, 0.0233, 0], ["Ag", "4a", 0.0438, 0.3038, 0.5671], ["Te", "4a", 0.0245, 0.355, 0.0445], ["Se", "4a", 0.4741, 0.3, 0.7472], ["S", "4a", 0.4052, 0.3791, 0.1931], ["S", "4a", 0.4151, 0.0168, 0.159]], "relaxed_in": "r²SCAN", "starting_structure": "a calculated one from the Open Quantum Materials Database"}, "ground_state": {"method": "r²SCAN", "program": "our DFT code", "energy_above_hull_meV_per_atom": 1, "magnetic_order": "none"}, "run_times": {"this_property": ["Our DFT code, r²SCAN single point with Bader charges (12 atoms, 135 k-points): 42 s on 4 vCPUs (AMD EPYC)."]}}